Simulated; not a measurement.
{"formula": "KNiAsF6", "space_group": "P3", "property": "band gap", "method": {"name": "HSE06, without phonons or spin–orbit coupling", "program": "dft", "known_error": "In our tests on 44 magnetic insulators of 3d metals, HSE06 missed the measured gap, mostly an edge of absorption, by 0.7 eV on average, and was usually too wide."}, "notes": ["The least direct gap is taken within one spin.", "HSE06's band edges were sought on its k-mesh, at points where the ground state's bands lie at or near their edges, and where its own levels pointed to a narrower gap. So a place that symmetry doesn't fix is usually taken from those bands, and is only rough.", "Excitations within a partly filled d shell can absorb light far below this gap.", "Coordinates of k are in the reciprocal axes of the conventional cell.", "The remaining notes are on the crystal's structure and ground state.", "r²SCAN+U can choose the wrong magnetic order, or give one to a crystal that really has none."], "caution": "The crystal's structure or ground state is in some doubt; see the notes after the results.", "values": {"band_gap_eV": 5.53, "gap_type": "indirect", "valence_top_at": "near k = (0.31, 0.35, 0.15)", "conduction_bottom_at": "L", "least_direct_gap_eV": 5.57, "least_direct_gap_at": "L", "sizes_of_the_largest_moments_within_atomic_spheres_μB": {"Ni": 1.73}}, "structure": {"cell": {"a": 5.524, "c": 5.307}, "sites": [["K", "1a", 0, 0, 0], ["Ni", "1b", "1/3", "2/3", 0.4709], ["As", "1c", "2/3", "1/3", 0.4919], ["F", "3d", 0.0481, 0.3434, 0.6494], ["F", "3d", 0.4337, 0.3963, 0.2695]], "relaxed_in": "r²SCAN+U (U = 2.4 eV on Ni)", "starting_structure": "a calculated one from the Alexandria database"}, "ground_state": {"method": "r²SCAN+U", "program": "dft", "energy_above_hull_meV_per_atom": 139, "band_gap_eV": 4.37, "magnetic_order": "ferromagnetic", "kind_of_order_is_decided_in_this_method": false}, "notes_on_the_results": {"notes": ["Both edges belong to the minority spin.", "The remaining notes are on the crystal's structure and ground state.", "The magnetic order is undecided, since the lowest states are too close to rank with confidence.", "The gap depends on the order: in r²SCAN+U and on the same k-points, another state, with opposed spins and no net moment, has a gap that is 0.09 eV wider."]}, "run_times": {"this_property": ["HSE06 single point with band energies (9 atoms, 4×4×4 k-mesh, bands at 1 k-point, spin-polarised): 45 s on 16 vCPUs (Intel Xeon)."]}}